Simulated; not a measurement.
{"formula": "Ba3Sr4O7", "space_group": "Immm", "property": "point defect", "of": {"defect": "La on Sr's site", "site": ["Sr", "4i", 0, 0, 0.4282]}, "method": {"name": "DD-RSH-CAM supercell at one k-point, with the atoms held where r²SCAN left them after a search in PBEsol, and corrected for its size", "program": "VASP 6.6.1, with our DFT code for the band gap and the permittivities, and pydefect 0.10.1 for the correction", "known_error": "Seventeen donors' levels were 0.19 eV from measured ones on average, but the six deeper than 0.1 eV were 0.4 off and the worst 1.7."}, "notes": ["Charges from +1 to −1 were calculated, in a supercell of 84 atoms whose images lie 11.3 Å apart. There, at one mean-value k-point, away from Γ, VASP relaxed eleven defect structures with PBEsol, and then, with r²SCAN, the best at each charge that the defect held. A relaxation stops, often at its first step in the second functional, once it is predicted to gain under 4 meV more in the first or 8 meV in the second, and that gain is counted. One that runs out of steps may have up to 50 meV left. The size correction (after Kumagai and Oba) uses a static permittivity of 28 to 43 by axis. Of two sites it is on the one that is lowest at a charge of +1, by 0.03 eV in PBEsol. Its other charges were started only there, and on another site its levels may differ.", "Only the nearest neighbours are listed, so longer bonds may be left out.", "The remaining notes are on the crystal's structure and ground state.", "The gap in r²SCAN is typically 20 to 30% too narrow, by our tests."], "caution": "Some of these results are doubtful; see the notes after them.", "structure": {"cell": {"a": 3.763, "b": 5.336, "c": 26.466}, "sites": [["Ba", "2a", 0, 0, 0], ["Ba", "4i", 0, 0, 0.1451], ["Sr", "4i", 0, 0, 0.2852], ["Sr", "4i", 0, 0, 0.4282], ["O", "2d", 0.5, 0, 0.5], ["O", "4j", 0.5, 0, 0.0735], ["O", "4j", 0.5, 0, 0.2221], ["O", "4j", 0.5, 0, 0.3597]], "relaxed_in": "r²SCAN", "starting_structure": "a calculated one from the Materials Project"}, "values": {"host_band_gap_eV": 5.32, "stable_charges": [1, 0], "transition_levels": [{"charges": "+1/0", "above_valence_band_eV": 5.32, "below_conduction_band_eV": 0.0, "kind": "shallow donor"}]}, "ground_state": {"method": "r²SCAN", "program": "our DFT code", "energy_above_hull_meV_per_atom": 36, "magnetic_order": "none"}, "notes_on_the_results": {"notes": ["VASP then ran DD-RSH-CAM on two of the defect's structures and on the perfect cell, with the atoms held. Those are the states that were stable in r²SCAN or might become so, with any other spin that lay lowest in PBEsol but that neither of the two could hold, and the hybrid hasn't tested any other charge. The valence-band top is the perfect cell's highest level, moved by r²SCAN's step from its k-point to the true top, and the gap of 5.3 eV is DD-RSH-CAM's by our DFT code. DD-RSH-CAM's share of exact exchange falls from 100% at short range to 27% at long range, which is the inverse of the crystal's electronic permittivity, and is half way between at 0.4 Å.", "As the Fermi level rises through the gap, the defect's charge goes from +1 to 0. (+1/0) is shallow: no deeper state of its electron was found, and a hydrogen-like model with a calculated band mass of 0.5 free-electron masses binds it by under 0.01 eV. No negative state was found to be stable in the gap.", "Counting from the valence-band top, the study from r²SCAN's energies, in HSE06's gap of 3.9 eV, has (+1/0) shallow, under 0.01 eV from the conduction-band bottom by a hydrogen-like model.", "At a charge of +1, it has 6 O at 2.46 to 2.53 Å, where Sr had 6 O at 2.61 to 2.67 Å.", "In DD-RSH-CAM some of the charge is in a band at a charge of 0, so that state is left out.", "Where La has a partly filled d or f shell, its levels are less sure, since its structures and spins come from semilocal functionals, and a hybrid too can misplace such a shell. At a charge of −1 the extra electrons spread widely from each of the search's usual starting structures that settled in PBEsol, whose conduction band lies too low. So four distorted starting structures were relaxed again at a k-point where that band lies 0.54 eV higher. None gave a settled structure with those electrons localised in the gap. A DX centre isn't ruled out.", "These further numbers aren't settled. A state at a charge of 0 isn't counted, since some of the charge is in a band. If it is counted, then by DD-RSH-CAM's own states, at +1 and 0, (+1/0) lies 0.34 eV below the conduction-band bottom. The energy of so spread an electron depends on the cell. At its one k-point, the perfect crystal's lowest empty level lies 0.16 eV above the conduction-band bottom, and the electron gains up to 0.41 eV by exchange with itself.", "A shallow level's depth isn't the hybrid's own, since the model takes its mass and permittivity from the study in r²SCAN. In our tests on nine oxides of Zn, Cd or main-group metals, DD-RSH-CAM's gap was always wider than the measured one, by 0.7 eV on average. So this gap may be too wide, and levels may lie nearer one edge or both than is given."]}, "run_times": {"this_property": ["Our DFT code, r²SCAN DFPT permittivity and Born charges with their ground state (14 atoms, 49 k-points, further k-points of its own for the field's response): 28 s on 4 vCPUs (AMD EPYC 9R45).", "Our DFT code, RPA@r²SCAN dielectric matrix at one q-point with its ground state (14 atoms, 9 k-points, 1,109 empty bands, 150 eV screening cutoff): 22 s on 16 vCPUs (AMD EPYC).", "Our DFT code, DD-RSH-CAM single point (14 atoms, 49 k-points): 76 s on 16 vCPUs (AMD EPYC).", "Our DFT code, DD-RSH-CAM's screened stand-in single point with band energies (14 atoms, 49 k-points, bands at 3 k-points): 3.2 min on 16 vCPUs (Intel Xeon).", "Our DFT code, r²SCAN single point (14 atoms, 48 k-points): 7 s on 4 vCPUs (Intel Xeon 6975P-C).", "Our DFT code, HSE06 single point with band energies (14 atoms, 49 k-points, bands at 3 k-points): 86 s on 16 vCPUs (AMD EPYC).", "Our DFT code, r²SCAN single point with band energies (14 atoms, 120 k-points, bands at 4 k-points): 12 s on 4 vCPUs (Intel Xeon 6975P-C).", "Our DFT code, r²SCAN DFPT Γ-point phonons, permittivity and Born charges with their ground state (14 atoms, 49 k-points, further k-points of its own for the field's response): 91 s on 4 vCPUs (Intel Xeon 6975P-C).", "pydefect, finite-size charge corrections, 11 runs: 2 to 3 s each on 4 vCPUs, summing to 28 s.", "Its runs, timed or not, include those on the perfect crystal, and the semilocal search for the defect's structures."]}}